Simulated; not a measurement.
{"formula": "DyBi2O4I", "space_group": "P4/mmm", "property": "point defect", "of": {"defect": "Zr on Dy's site"}, "method": {"name": "r²SCAN supercell at one k-point, searched from several starting structures in PBEsol, corrected for its size, and set against HSE06's band edges", "program": "VASP 6.6.1, with our DFT code for the band edges and the permittivity, and pydefect 0.10.1 for the correction"}, "notes": ["Charges from +1 to −1 were calculated, in a supercell of 64 atoms whose images lie 11.1 Å apart. There, at one mean-value k-point, away from Γ, VASP relaxed seven defect structures with PBEsol, and then, with r²SCAN, the best at each charge that the defect held. A relaxation stops, often at its first step in the second functional, once it is predicted to gain under 4 meV more in the first or 8 meV in the second, and that gain is counted. One that runs out of steps may have up to 50 meV left. The size correction (after Kumagai and Oba) uses a static permittivity of 18 to 29 by axis.", "The competing phases have Dy only as trivalent, so a real phase with another valence could raise the defect's least cost.", "Only the nearest neighbours are listed, so longer bonds may be left out.", "The remaining notes are on the crystal's structure and ground state.", "Dy is calculated as trivalent, with its 4f electrons held in the core, so their moment and levels are left out. Its PAW file is pslibrary's, regenerated with an added f projector that was set by agreement with VASP.", "The gap in r²SCAN is typically 20 to 30% too narrow, by our tests.", "With spin–orbit coupling a gap in r²SCAN is usually too narrow, so it needn't be nearer the real one than the gap without.", "The ground state's values with spin–orbit coupling are our DFT code's without it, plus the changes that VASP finds in r²SCAN, since our DFT code can't add it with our PAW files that hold 4f electrons in the core."], "caution": "Some of these results are doubtful; see the notes after them.", "values": {"host_band_gap_eV": 2.17, "stable_charges": [1, 0], "transition_levels": [{"charges": "+1/0", "above_valence_band_eV": 2.17, "below_conduction_band_eV": 0.0, "kind": "shallow donor"}], "formation_energy_with_fermi_level_at_valence_band_top_eV": {"+1": -1.19, "0": 0.98}, "formation_energy_with_fermi_level_in_mid_gap_eV": -0.1, "growth_for_these_energies": {"favours_the_defect": "most", "chemical_potentials_from_elements_at_0_K_eV": {"Zr": -6.79, "Dy": -6.93}, "in_equilibrium_with": ["elemental Bi", "I₂ gas at 1000 K and 1 bar", "solid ZrO₂ from the Materials Project", "solid Bi₃O₄I (structure by analogy)"]}}, "structure": {"cell": {"a": 3.907, "c": 9.677}, "sites": [["Dy", "1a", 0, 0, 0], ["Bi", "2h", 0.5, 0.5, 0.2543], ["O", "4i", 0, 0.5, 0.1414], ["I", "1b", 0, 0, 0.5]], "relaxed_in": "r²SCAN", "starting_structure": "a measured one from the Crystallography Open Database"}, "ground_state": {"method": "r²SCAN", "program": "our DFT code", "energy_above_hull_meV_per_atom": 0, "magnetic_order_without_4f_moments": "none"}, "notes_on_the_results": {"notes": ["Aligned by the mean electrostatic potential, HSE06's valence-band top lies 0.35 eV below r²SCAN's, and its conduction-band bottom 0.10 eV above r²SCAN's, whose gap is 1.72 eV with the supercell's settings. These values leave out spin–orbit coupling, which narrows the ground state's gap by 0.36 eV. The 4f electrons of Dy are held in the core, so any band edge, level or trapping that they would bring is left out. Unless it is said below, a deep level stays put while those edges move, so its depth changes by that edge's shift.", "The level (+1/0) is shallow: no deeper state of its electron was found by a search that began in PBEsol, and a hydrogen-like model with a calculated band mass of 0.24 free-electron masses binds it by under 0.01 eV.", "At a charge of +1, it has 8 O at 2.27 Å, where Dy had 8 O at 2.39 Å.", "Where Zr has a partly filled d or f shell, its levels are less sure, since r²SCAN misplaces such a shell. At a charge of −1 the extra electrons spread widely from each of the search's usual starting structures that settled in PBEsol, whose conduction band lies too low. So two distorted starting structures were relaxed again at a k-point where that band lies 0.63 eV higher. None gave a settled structure with those electrons localised in the gap. A DX centre isn't ruled out.", "I₂ and O₂ are taken as no richer than at 1000 K and 1 bar, and all else is at 0 K. With the Fermi level less than 1.19 eV above the valence-band top its energy is below zero, so it would form until it had pushed the Fermi level back.", "The remaining notes are on the crystal's structure and ground state.", "The ground state's band edges weren't searched for again with spin–orbit coupling, so its gap with that may be too wide."], "on_the_method": {"known_error": "Twenty donors' levels were 0.15 eV from measured ones on average, but the seven deeper than 0.1 eV were 0.4 off and the worst 1.4; formation energies were 0.5 eV off for Schottky and Frenkel pairs, nearly all in halides, and a like calculation of neutral oxygen vacancies was 0.8 eV off."}}, "run_times": {"this_property": ["Our DFT code, r²SCAN single point, 2 runs (8 atoms): 6 s (64 k-points) and 8 s (256 k-points) on 4 vCPUs (AMD EPYC).", "Our DFT code, HSE06 single point with band energies (8 atoms, 64 k-points, bands at 1 k-point): 21 s on 16 vCPUs (AMD EPYC).", "Our DFT code, r²SCAN single point with band energies (8 atoms, 128 k-points, bands at 4 k-points): 7 s on 4 vCPUs (AMD EPYC).", "Our DFT code, r²SCAN DFPT Γ-point phonons, permittivity and Born charges with their ground state (8 atoms, 100 k-points, 400-point k-mesh for the field's response in a reduced basis, 864-point k-mesh for the sum of the electric susceptibility): 1.9 min on 16 vCPUs (AMD EPYC).", "pydefect, finite-size charge corrections, 7 runs: 2 to 3 s each on 4 vCPUs, summing to 16 s.", "Its runs, timed or not, include those on the perfect crystal, and any on an element, but not those behind its hull of competing phases."]}}